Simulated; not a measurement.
{"formula": "Ba2Au3Sn", "space_group": "Imm2", "property": "relaxed structure and formation energy", "method": {"name": "r²SCAN", "program": "dft", "known_error": "On alloys and other crystals with few anions or none in our tests, it missed measured formation enthalpies by 0.05 eV per atom and volumes by 1.5% on average. Its competing phases and elements may have used any of our builds. Put on one zero, their energies agreed within 0.13 meV per atom in nine of ten, but about one magnetic run in fifty ended in another state."}, "notes": ["A learned potential took the relaxation's first steps, and DFT finished it. No distortion of lower symmetry was looked for, except any that an order of spins or orbitals brings, so the crystal may be unstable against one.", "The values with spin–orbit coupling rest on a further run, with no atom moved. All the others leave it out.", "The hull is built from a list of measured and predicted phases of these elements, in the same method. Most of those were relaxed by a learned potential and then loosely by DFT, which in a few left the potential's cell as it was.", "In our tests the cohesive energies of 22 transition metals missed by 0.4 eV per atom on average, and a compound carries its elements' errors in proportion.", "The states at the Fermi level are averaged over about 0.1 eV.", "A label such as Ba1 counts that element's sites, in the structure's order.", "The formation energy is relative to bcc Ba, fcc Au and grey Sn.", "r²SCAN puts grey tin, the reference for Sn, about 0.1 eV per atom too far below white tin, the metal (against the real difference in Mehl et al., arXiv:2010.07168). So a metal's formation energy can be about 0.1 eV too high for each Sn atom, as our fit to measured intermetallics also finds, with a wide scatter. That changes its energy above the hull only where elemental Sn is a competing phase."], "values": {"formation_energy_eV_per_atom": -0.759, "energy_above_hull_meV_per_atom": 53, "cohesive_energy_eV_per_atom": 3.69, "band_gap_eV": 0.0, "states_at_fermi_level_per_eV_per_atom": 0.47, "unenhanced_sommerfeld_coefficient_mJ_per_K2_per_mol_of_atoms": 1.11, "density_g_per_cm3": 8.94, "volume_Å3_per_atom": 30.47, "magnetic_order": "none", "formation_energy_with_spin_orbit_eV_per_atom": -0.756, "band_gap_with_spin_orbit_eV": 0.0, "states_at_fermi_level_with_spin_orbit_per_eV_per_atom": 0.47, "dimensions_of_bonding": 3, "is_polar": true, "nearest_neighbours_Å": {"Au–Sn": 2.66, "Au–Au": 2.78, "Ba–Au": 3.52}, "neighbours": {"Ba1": "10 Au (4 at 3.54, 2 at 3.64 and 4 at 3.66 Å) and 2 Sn at 3.61 Å", "Ba2": "8 Au (4 at 3.52, 2 at 3.58 and 2 at 3.66 Å) and 4 Sn at 3.69 Å", "Au1": "2 Sn at 2.66 Å, 1 Au at 2.78 Å and 6 Ba at 3.66 Å", "Au2": "3 Au at 2.78 Å and 6 Ba (4 at 3.54 and 2 at 3.58 Å)", "Au3": "1 Sn at 2.78 Å, 2 Au at 2.78 Å and 6 Ba (4 at 3.52 and 2 at 3.64 Å)", "Sn": "3 Au (2 at 2.66 and 1 at 2.78 Å) and 6 Ba (2 at 3.61 and 4 at 3.69 Å)"}, "lowest_mixture_of_other_formulas": [{"formula": "BaAu2", "space_group": "P6/mmm", "share_of_atoms": 0.5, "formation_energy_eV_per_atom": -0.816, "structure_is_from": "the Materials Project"}, {"formula": "BaAuSn", "space_group": "Imm2", "share_of_atoms": 0.5, "formation_energy_eV_per_atom": -0.807, "structure_is_from": "OQMD"}], "energy_above_that_mixture_meV_per_atom": 53}, "structure": {"cell": {"a": 4.722, "b": 4.663, "c": 16.603}, "sites": [["Ba", "2a", 0, 0, 0], ["Ba", "2b", 0, 0.5, 0.2372], ["Au", "2a", 0, 0, 0.4075], ["Au", "2a", 0, 0, 0.5751], ["Au", "2b", 0, 0.5, 0.6666], ["Sn", "2b", 0, 0.5, 0.8338]], "relaxed_in": "r²SCAN", "before_relaxation": {"source": "a calculated one from the Alexandria database", "space_group": "Imm2", "cell": {"a": 4.663, "b": 4.746, "c": 16.993}, "sites": [["Ba", "2a", 0, 0, 0], ["Ba", "2b", 0, 0.5, 0.2353], ["Au", "2a", 0, 0, 0.4105], ["Au", "2a", 0, 0, 0.5759], ["Au", "2b", 0, 0.5, 0.6659], ["Sn", "2b", 0, 0.5, 0.8322]]}}, "notes_on_the_results": {"notes": ["Another structure of this formula, one from Alexandria in space group Pmm2, lies 12 meV per atom below the crystal. That structure has a formation energy of −0.770 eV per atom and 29.5 Å³ per atom, and is listed with 6 atoms in its primitive cell. On its own mesh of k-points, that structure's gap is zero in r²SCAN.", "No lower state came from starting with parallel spins."]}, "run_times": {"relaxation_and_ground_state": ["The learned potential PET-MAD, first guess at the structure, which DFT may not use (6 atoms): 14 s on 4 vCPUs (AMD EPYC).", "r²SCAN single point, 5 runs (6 atoms): from 13 s (64 k-points, spin-polarised) to 24 s (512 k-points) on 4 vCPUs, summing to 96 s.", "r²SCAN relaxation (6 atoms, 240 k-points, 5 steps): 11 s on 16 vCPUs (AMD EPYC).", "r²SCAN single point with band energies (6 atoms, 243 k-points, bands at 220 k-points): 14 s on 16 vCPUs (Intel Xeon).", "r²SCAN single point with density of states (6 atoms, 144 k-points, 1,152-point k-mesh for the density of states): 38 s on 4 vCPUs (Intel Xeon).", "r²SCAN+SOC single point with density of states (6 atoms, 144 k-points, 1,152-point k-mesh for the density of states): 31 s on 16 vCPUs (AMD EPYC).", "Together these used 25 vCPU-minutes."]}}